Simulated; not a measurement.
{"conductor": "Cu (fcc)", "boundary": "Σ9 (221)[1-10] symmetric tilt boundary", "disorientation_deg": 38.9, "guest": "N", "series": ["The resistance that guests add to the Σ9 (221)[1-10] symmetric tilt boundary of Cu (fcc)", "The resistance that N adds to conductors' grain boundaries"], "method": "Landauer transmission at zero bias between two semi-infinite perfect crystals, from plane-wave PAW DFT in our DFT code, in r²SCAN, PBEsol and LAK (the meta-GGA of Lebeda, Aschebrock and Kümmel), all on one structure. The junction's potential comes from a slab of 81 atoms, with about 15 Å or more of each crystal, k-points that span 38 Å or more, a Gaussian smearing of 0.1 eV and no search for lower electronic states. The program then solved that slab again with Fermi–Dirac occupations at 300 K, on k-points that it chose for an error of 1% in the resistance (360 inequivalent ones in r²SCAN, where the table of runs counts the first run's). Each crystal's potential comes from a bulk run of its own. The plane waves fade out smoothly around 510 eV in r²SCAN, 480 eV in PBEsol and 570 eV in LAK. The conductance per area, G, is averaged over the electrons' energies at 300 K, with the atoms at rest, and is summed over 662 inequivalent k-points in r²SCAN, which the program refined. With G₁ and G₂ the perfect crystals' ballistic conductances, the specific resistance is 1/G − (1/G₁ + 1/G₂)/2, a formula that takes the arriving electrons' directions to be randomised. 1 fΩ m² is 10⁻¹⁵ Ω m². Those sizes and methods are of the cell with 5.21 guests per nm². The clean boundary has the same cutoffs, in its own repeat.", "structure_found_by": "The clean boundary is flat, ordered and at 0 K. 1,177 trials on interatomic potentials, ranked by the learned potential PET-MAD, proposed its forms. r²SCAN relaxed the best in a periodic bicrystal, whose boundaries are about 12 Å apart, and this is the lowest that ended soundly, or the simplest that ties with it. It was then set between two perfect crystals at r²SCAN's lattice, which were held at the offset of that bicrystal's grains, and r²SCAN relaxed the 18 Å between them again, in a slab with about 7 Å or more of each. At 1.3 guests per nm², a learned potential proposed the guest's sites, r²SCAN relaxed 7 of them, and the lowest sound one was taken. Each denser cell starts from that site in a smaller repeat, with no new search, so it needn't be the lowest form at its coverage, and whether it would form wasn't calculated. Every cell was relaxed as a bicrystal with guests at one of its two boundaries, whose grains could part and slide, and then between perfect crystals as the clean one was. The guests are an ordered array, and not a random one. The dilute guest had no moment over 0.1 μB, so no cell has spin.", "tests": "On 15 ordered grain boundaries in 11 conductors, 25 Å of each crystal in the slab changed the resistance by at most 0.5%. Relaxing a region about 10 Å thicker around each of those boundaries changed its resistance by at most 2%. As a second code, SIESTA with TBtrans repeated 200 of our smaller ordered boundaries in PBEsol, on the same structures and by the same formula. Of those, 95 had a guest, and 183 were drawn at random. It gave no result on 2 more. Our DFT code's whole resistance differed from SIESTA's by a median 1.3%, and by at most 20%. In seven null tests, in which the guest was the host's own atom in a shaken supercell, the resistance came within 1.5% of the clean boundary's, and our margin for a real change is twice that. Without the refined run, what the guests add in the main method moved by a median 0.2% of the clean boundary's resistance, and by at most 3%, in 51 cells of 19 cases. A null test at copper's coherent twin was then 3.6% off, so without that run the margin is 7% at a boundary that reflects under a tenth.", "lab_check": "We found no usable measurement of what a known amount of an impurity adds to a boundary's resistance. On elemental metals' clean boundaries this method missed its lab check, as in earlier studies, since real polycrystals resisted up to several times as much.", "the_dilute_site": {"about": "In r²SCAN, PBEsol and RPBE, on r²SCAN's structures, scaled to each method's lattice, at a fixed length and at 0 K. A negative energy favours the boundary over the guest's lowest site in the bulk. In 20 tests, twice the area moved such an energy by about 0.04 eV on average (3 to 6% of the mean size), and by 0.2 eV at most. The lab check above isn't of these energies.", "sort": "an added atom", "distance_from_the_boundary's_plane_A": 0.51, "segregation_energy_eV": {"r²SCAN": -0.58, "PBEsol": -0.61, "RPBE": -0.39}}, "by_coverage": [{"guests_per_nm2": 1.3, "guests'_spacing_along_their_rows_and_between_those_A": [9.1, 8.4], "doubts": ["Some of these results are doubtful; see the notes after them."], "results": {"r²SCAN": {"specific_resistance_fOhm_m2": 0.402, "conductance_per_fOhm_m2": 0.781, "perfect_crystal's_ballistic_conductance_per_fOhm_m2": 1.14, "percent_of_channels_reflected": 31.4, "program's_estimate_of_the_k_sum's_error_in_the_conductance_percent": 0.6}, "PBEsol": {"specific_resistance_fOhm_m2": 0.395, "conductance_per_fOhm_m2": 0.7858, "perfect_crystal's_ballistic_conductance_per_fOhm_m2": 1.14, "percent_of_channels_reflected": 31.1, "program's_estimate_of_the_k_sum's_error_in_the_conductance_percent": 0.6}, "LAK": {"specific_resistance_fOhm_m2": 0.411, "conductance_per_fOhm_m2": 0.7747, "perfect_crystal's_ballistic_conductance_per_fOhm_m2": 1.14, "percent_of_channels_reflected": 31.8, "program's_estimate_of_the_k_sum's_error_in_the_conductance_percent": 0.6}}, "clean_boundary's_specific_resistance_fOhm_m2": {"r²SCAN": 0.248, "PBEsol": 0.245, "LAK": 0.253}, "added_resistance_fOhm_m2": {"r²SCAN": 0.154, "PBEsol": 0.15, "LAK": 0.157}, "added_as_percent_of_the_clean": {"r²SCAN": 62, "PBEsol": 61, "LAK": 62}, "agreement": "All 3 methods with a value have it raise the resistance, by 61% to 62%.", "in_r²SCAN": {"guest's_neighbours_within_1.25_times_its_shortest_bonds_A": {"Cu": [1.98, 2.02, 2.03, 2.03, 2.05, 2.05]}, "widening_over_the_clean_boundary_A": 0.05, "grains'_slide_from_the_start_A": 0.04, "largest_change_in_a_distance_under_3.5_A_from_the_start_A": 0.04, "guest's_Bader_charge_e": -1.2}, "notes_on_the_results": {"doubts": ["In r²SCAN and PBEsol and LAK this cell or the clean one lacks the second, refined self-consistent run, so their difference is less sure."]}}, {"guests_per_nm2": 2.61, "guests'_spacing_along_their_rows_and_between_those_A": [5.1, 7.6], "results": {"r²SCAN": {"specific_resistance_fOhm_m2": 0.619, "conductance_per_fOhm_m2": 0.6686, "perfect_crystal's_ballistic_conductance_per_fOhm_m2": 1.14, "percent_of_channels_reflected": 41.4, "program's_estimate_of_the_k_sum's_error_in_the_conductance_percent": 0.5}, "PBEsol": {"specific_resistance_fOhm_m2": 0.605, "conductance_per_fOhm_m2": 0.6755, "perfect_crystal's_ballistic_conductance_per_fOhm_m2": 1.14, "percent_of_channels_reflected": 40.9, "program's_estimate_of_the_k_sum's_error_in_the_conductance_percent": 0.5}, "LAK": {"specific_resistance_fOhm_m2": 0.632, "conductance_per_fOhm_m2": 0.6623, "perfect_crystal's_ballistic_conductance_per_fOhm_m2": 1.14, "percent_of_channels_reflected": 41.8, "program's_estimate_of_the_k_sum's_error_in_the_conductance_percent": 0.4}}, "clean_boundary's_specific_resistance_fOhm_m2": {"r²SCAN": 0.248, "PBEsol": 0.245, "LAK": 0.253}, "added_resistance_fOhm_m2": {"r²SCAN": 0.371, "PBEsol": 0.36, "LAK": 0.378}, "added_as_percent_of_the_clean": {"r²SCAN": 149, "PBEsol": 147, "LAK": 149}, "agreement": "All 3 methods with a value have it raise the resistance, by 147% to 149%.", "in_r²SCAN": {"guest's_neighbours_within_1.25_times_its_shortest_bonds_A": {"Cu": [2.0, 2.01, 2.01, 2.03, 2.04, 2.05]}, "widening_over_the_clean_boundary_A": 0.09, "grains'_slide_from_the_start_A": 0.12, "largest_change_in_a_distance_under_3.5_A_from_the_start_A": 0.17, "guest's_Bader_charge_e": -1.19}}, {"guests_per_nm2": 5.21, "guests'_spacing_along_their_rows_and_between_those_A": [2.5, 7.6], "results": {"r²SCAN": {"specific_resistance_fOhm_m2": 0.791, "conductance_per_fOhm_m2": 0.5996, "perfect_crystal's_ballistic_conductance_per_fOhm_m2": 1.14, "percent_of_channels_reflected": 47.4, "program's_estimate_of_the_k_sum's_error_in_the_conductance_percent": 0.6}, "PBEsol": {"specific_resistance_fOhm_m2": 0.772, "conductance_per_fOhm_m2": 0.6067, "perfect_crystal's_ballistic_conductance_per_fOhm_m2": 1.14, "percent_of_channels_reflected": 46.8, "program's_estimate_of_the_k_sum's_error_in_the_conductance_percent": 0.6}, "LAK": {"specific_resistance_fOhm_m2": 0.804, "conductance_per_fOhm_m2": 0.5943, "perfect_crystal's_ballistic_conductance_per_fOhm_m2": 1.14, "percent_of_channels_reflected": 47.8, "program's_estimate_of_the_k_sum's_error_in_the_conductance_percent": 0.6}}, "clean_boundary's_specific_resistance_fOhm_m2": {"r²SCAN": 0.248, "PBEsol": 0.245, "LAK": 0.253}, "added_resistance_fOhm_m2": {"r²SCAN": 0.542, "PBEsol": 0.527, "LAK": 0.55}, "added_as_percent_of_the_clean": {"r²SCAN": 218, "PBEsol": 215, "LAK": 217}, "agreement": "All 3 methods with a value have it raise the resistance, by 215% to 218%.", "in_r²SCAN": {"guest's_neighbours_within_1.25_times_its_shortest_bonds_A": {"Cu": [2.01, 2.07, 2.08, 2.08, 2.08, 2.08, 2.52, 2.52], "N": [2.53, 2.53]}, "widening_over_the_clean_boundary_A": 0.14, "grains'_slide_from_the_start_A": 0.03, "largest_change_in_a_distance_under_3.5_A_from_the_start_A": 0.16, "guest's_Bader_charge_e": -1.08}}], "the_boundary": {"about": "In r²SCAN, for the clean boundary in the periodic bicrystal. A bond joins atoms within 3.05 Å. An atom is disturbed if its neighbours lie, as a root mean square, over a tenth of the shortest bond from their places in either grain.", "lattice_constants_A": [3.576, 3.576, 3.576], "energy_J_m2": 0.876, "excess_volume_A3_per_A2": 0.25, "repeat's_area_A2": 19.2, "the_boundary's_plane_is": "a glide plane", "disturbed_atoms_per_nm2": 41.7, "net_bonds_missing_per_nm2": 31.3, "shortest_distances_A": {"bicrystal": {"Cu–Cu": 2.36}, "bulk": {"Cu–Cu": 2.53}}}, "structure_at_5.21_guests_per_nm2": {"guest's_place_among_the_atoms_between_counted_from_0": 15, "repeat_in_the_plane_A": [[2.5284, 0.0, 0.0], [0.0, 7.5851, 0.0]], "lower_crystal": {"fills_the_heights_below_A": 3.107, "vectors_A": [[-2.5284, 0.0, 0.0], [0.0, -7.5851, 0.0], [1.2642, 2.107, 0.5959]], "atoms_A": [["Cu", 1.27, 4.61, 5.789]]}, "atoms_between_A": [["Cu", 1.27, 3.765, 3.406], ["Cu", 0.006, 5.876, 3.998], ["Cu", 1.27, 0.39, 4.6], ["Cu", 0.006, 2.492, 5.191], ["Cu", 1.27, 4.613, 5.778], ["Cu", 0.006, 6.712, 6.394], ["Cu", 1.27, 1.215, 6.991], ["Cu", 0.006, 3.346, 7.542], ["Cu", 1.27, 5.455, 8.171], ["Cu", 0.006, 7.525, 8.825], ["Cu", 1.27, 2.083, 9.315], ["Cu", 0.006, 4.203, 9.921], ["Cu", 1.27, 6.212, 10.644], ["Cu", 0.006, 0.851, 11.149], ["Cu", 1.27, 2.996, 11.632], ["N", 1.27, 1.259, 12.753], ["Cu", 0.006, 6.663, 12.789], ["Cu", 1.27, 4.67, 13.352], ["Cu", 0.006, 2.509, 13.835], ["Cu", 1.27, 0.376, 14.559], ["Cu", 0.006, 5.868, 15.164], ["Cu", 1.27, 3.733, 15.688], ["Cu", 0.006, 1.654, 16.32], ["Cu", 1.27, 7.133, 16.925], ["Cu", 0.006, 5.001, 17.503], ["Cu", 1.27, 2.907, 18.102], ["Cu", 0.006, 0.802, 18.71], ["Cu", 1.27, 6.272, 19.292], ["Cu", 0.006, 4.167, 19.892], ["Cu", 1.27, 2.062, 20.491], ["Cu", 0.006, 7.536, 21.084]], "upper_crystal": {"fills_the_heights_above_A": 21.382, "vectors_A": [[2.5284, 0.0, 0.0], [0.0, 7.5851, 0.0], [-1.2642, -2.107, 0.5959]], "atoms_A": [["Cu", 1.27, 2.9, 18.104]]}}, "run_times": ["r²SCAN relaxation between two leads, in our DFT code, 4 runs (54 to 217 atoms): 12 to 33 s each on one H200.", "r²SCAN relaxation of a bicrystal and its third vector, in our DFT code, 4 runs (80 to 161 atoms): 11 to 16 s each on one H200.", "transmission in our DFT code, with no result as it passed its time limit: 7,204 s on one H100.", "r²SCAN transmission in our DFT code, in which at least one calculation stopped for want of memory: 780 s on 32 vCPUs (AMD EPYC).", "r²SCAN transmission in our DFT code, 4 runs (80 to 321 atoms): 95 to 1,982 s each on one H200.", "transmission in our DFT code, with no result as it passed its time limit, 2 runs: 7,204 s each on one H200.", "PBEsol transmission in our DFT code, in which at least one calculation stopped for want of memory: 1,210 s on 32 vCPUs (AMD EPYC).", "PBEsol transmission in our DFT code, 4 runs (80 to 321 atoms): 141 to 1,923 s each on one H200.", "LAK transmission in our DFT code, in which at least one calculation stopped for want of memory: 175 s on 32 vCPUs (AMD EPYC).", "LAK transmission in our DFT code, 4 runs (80 to 321 atoms): 90 to 2,556 s each on one H200.", "r²SCAN relaxation of a bicrystal and its third vector, in our DFT code, 2 runs (40 to 41 atoms): 14 to 56 s each on 16 vCPUs (AMD EPYC)."]}